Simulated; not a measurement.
{"formula": "NaAlO2", "space_group": "Pna2_1", "property": "band gap", "method": {"name": "HSE06, without phonons or spin–orbit coupling, but for the values that name the coupling", "program": "dft"}, "notes": ["Coordinates of k are in the reciprocal axes of the conventional cell."], "values": {"band_gap_eV": 5.68, "gap_type": "indirect", "valence_top_at": "zone-boundary point k = (0, 0.5, 0.5)", "conduction_bottom_at": "Γ", "least_direct_gap_eV": 5.74, "least_direct_gap_at": "Γ", "band_gap_with_spin_orbit_eV": 5.68}, "structure": {"cell": {"a": 5.388, "b": 7.007, "c": 5.202}, "sites": [["Na", "4a", 0.0674, 0.1227, 0], ["Al", "4a", 0.0621, 0.6259, 0.0174], ["O", "4a", 0.0333, 0.5785, 0.3487], ["O", "4a", 0.1229, 0.1728, 0.4454]], "relaxed_in": "r²SCAN", "starting_structure": "a calculated one from the Materials Project"}, "ground_state": {"method": "r²SCAN", "program": "dft", "energy_above_hull_meV_per_atom": 0, "band_gap_eV": 4.63, "magnetic_order": "none"}, "notes_on_the_results": {"notes": ["Spin–orbit coupling doesn't change the gap in r²SCAN on this structure, and so is taken not to change HSE06's."], "on_the_method": {"known_error": "In our tests on crystals other than halides to which it gave 4 to 6 eV, HSE06 missed 14 measured band gaps by 0.4 eV on average, nearly always too narrow, and 28 edges of absorption by as much, either way."}}, "run_times": {"this_property": ["HSE06 single point with band energies (16 atoms, 36 k-points, bands at 6 k-points): 18 s on 16 vCPUs (AMD EPYC).", "r²SCAN+SOC single point with band energies (16 atoms, 54 k-points, with a search for the band edges over many further k-points): 23 s on 16 vCPUs (AMD EPYC).", "Together these used 11 vCPU-minutes.", "Of these, the runs added for a study of the band edges with spin–orbit coupling (methods run: r²SCAN+SOC) used 6.1 vCPU-minutes.", "A calculation may also rest on runs that weren't added for it."]}}